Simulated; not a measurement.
{"formula": "TlVF2", "space_group": "R-3m", "property": "optical response and colour of a metal", "method": {"name": "r²SCAN+U+rVV10 (U = 1 eV on V)", "program": "dft", "known_error": "In our tests on 21 metals, its reflectance near 633 nm missed the measured one by 4 percentage points in the median, but by 19 to 28 in copper, TiN and AuAl₂, and in an earlier test by 38 in VN."}, "notes": ["The spectrum is that of independent particles, without local fields or spin–orbit coupling. The free electrons' damping isn't calculated, but taken as 0.1 eV. The transitions between bands are smeared by 0.1 eV, and their lifetimes, which would smooth peaks and dips, are left out.", "These are the figures of the magnetic order that is given, and can change much with that order. The plasma energy and colour can be far off if the moments are false. Its magnetic order, with its orbitals, has less symmetry than the structure, and so adds to any difference between polarisations. Domains, or warmth, would average that part out.", "The lowest plasmon is taken as the first energy at which ε₁ rises through zero with an ε₂ under 2, or under 5 if that zero is sharp. The strongest peak of energy loss can lie far higher.", "The remaining notes are on the crystal's structure and ground state.", "r²SCAN+U+rVV10 can choose the wrong magnetic order, or give one to a crystal that really has none."], "caution": "The crystal's structure or ground state is in some doubt; see the notes after the results.", "structure": {"cell": {"a": 3.263, "c": 24.228}, "sites": [["Tl", "3a", 0, 0, 0], ["V", "3b", 0, 0, 0.5], ["F", "6c", 0, 0, 0.1282]], "relaxed_in": "r²SCAN+U+rVV10 (U = 1 eV on V)", "starting_structure": "a calculated one from the Alexandria database"}, "values": {"unscreened_plasma_energy_of_free_electrons_eV": 5.51, "polarisation_of_plasmon_and_onset": "across c", "lowest_plasmon_eV": 4.79, "interband_onset_eV": null, "width_of_clear_window_above_plasmon_eV": 0.0, "reflectance_percent": {"450 nm": 62, "550 nm": 60, "633 nm": 59, "650 nm": 59}, "permittivity_at_633_nm": {"ε1": -5.4, "ε2": 3.6}, "dip_in_reflectance": {"wavelength_nm": 700, "reflectance_percent": 59}, "interband_ε2": {"0.5 eV": 0.26, "0.75 eV": 1.4, "1 eV": 3.9, "1.25 eV": 4.0, "1.5 eV": 3.9, "2 eV": 3.1, "3 eV": 1.8, "5 eV": 1.0}, "plasmonic_quality_−ε1/ε2_at_633_nm": 1.5, "colour_CIELAB": {"L*": 82, "a*": -1, "b*": -1, "C*": 1}, "sunlight_absorbed_by_an_opaque_piece_percent": 39, "daylight_through_a_10_nm_film_percent": 55, "width_of_hyperbolic_range_eV": null, "absorption_of_a_small_sphere_in_water_um2_per_um3": {"400 to 700 nm": 53, "700 to 1350 nm": 2.6}, "mean_interband_ε2_from_800_to_2500_nm": 2.9}, "ground_state": {"method": "r²SCAN+U+rVV10", "program": "dft", "energy_above_hull_meV_per_atom": 195, "magnetic_order": "antiferromagnetic", "kind_of_order_is_decided_in_this_method": false}, "notes_on_the_results": {"notes": ["A reflectance is a flat surface's at normal incidence, and the colour is that of its mirror reflection in daylight. They and ε are means over polarisations. The film is free-standing, and the sunlight is AM1.5G. The sphere is far smaller than the wavelength, and a value for a range is a mean over photon energy. The dip is the lowest clear local minimum from 390 to 750 nm, and its place is only rough.", "The crystal is so anisotropic that the film is calculated from the whole tensor of ε, and not from its mean. The film's value is the daylight that passes through flat grains which are much wider than the wavelength, averaged over all their orientations, for unpolarised light that falls face on. A single crystal 10 nm thick would pass 37 to 68%, depending on its orientation. A film whose grains are far smaller than its thickness would pass 54%, by Bruggeman's effective medium. We haven't tested either model of the grains against a measured film, and grains of a size between them can give a value outside both.", "The free electrons' plasma energy is 5.51 eV (6.7 across c and 0.6 along c). The plasmon is given for light polarised across c, where the crystal conducts best. With the transitions between bands, the lowest plasmon lies at 4.79 eV, where that polarisation's ε₁ rises through zero and ε₂, with the free electrons' part, is 1.3. By axis, the lowest plasmons are: 4.79 eV across c and 0.27 eV along c.", "Up to 8 eV, the mean ε₂ of the transitions between bands has local peaks of 4.1 at 1.2 eV, 3.7 at 2.6 eV, 1.7 at 3.7 eV and 4.5 at 7.7 eV. For light polarised across c, the ε₂ of the transitions between bands is already over 1 at 0.3 eV, the lowest energy that is looked at, so no onset is given. But it falls under 1 higher up. Counting only energies below 5 eV, it stays there longest from 3.18 eV, and that stretch ends at 3.55 eV. It is over 1 at the plasmon, so no clear window, in which it would stay under 1, opens there.", "At 633 nm, by axis, ε is −11 + 5.0i across c and 6.1 + 0.76i along c. Depending on the polarisation, the reflectance runs from 18 to 82%, a contrast of 64 points.", "Between 0.5 and 5 eV, a small sphere of it in water absorbs with its most prominent peak at 3.11 eV, where its cross-section for each volume is 184 μm² per μm³ and ε is −3.4 + 1.2i for the polarisation that absorbs most. The sphere's plasmon needs ε₁ near −3.5 and a small ε₂.", "From 0.33 eV to 2.57 eV the crystal is hyperbolic: ε₁ is negative for one polarisation and positive for another, and in both larger in size than ε₂. The loss matters least at 0.68 eV, where ε is −88 + 15i across c and 3.6 + 0.17i along c. Its lower end is set by the positive ε₁, and just beyond it ε is 1.1 + 1.1i along c. Its upper end is set by the positive ε₁, and just beyond it ε is 6.8 + 7.2i along c. The next widest such range is from 3.70 to 4.06 eV.", "The order of its spins splits polarisations that the structure makes alike, so its contrast between polarisations and any hyperbolic range may owe something to that order, and aren't given as values.", "The remaining notes are on the crystal's structure and ground state.", "The crystal's strongest bonds, judged by their lengths, formed layers before its relaxation, and now form a three-dimensional network.", "The magnetic order is undecided, since the lowest states are too close to rank with confidence.", "In its magnetic order, a distortion strains the crystal by up to 0.7% and shifts atoms by up to 0.01 Å, which is averaged out in the structure that is given.", "The crystal comes out as a metal with its U, which suits insulators: a U favours moments, and an order of charges or orbitals that would open a gap can be missed."]}, "run_times": {"this_property": ["r²SCAN+U+rVV10 single point with independent-particle optics (8 atoms, 1,600 k-points, 95 bands, k·p interpolation between the k-points, spin-polarised): 6.6 min on 16 vCPUs (Intel Xeon)."]}}